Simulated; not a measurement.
{"formula": "KLi2AsSe4", "space_group": "I-42m", "property": "point defect", "of": {"defect": "As on Li's site"}, "method": {"name": "r²SCAN+rVV10 supercell at one k-point, searched from several starting structures in PBEsol, corrected for its size, and set against HSE06's band edges", "program": "VASP 6.6.1, with our DFT code for the band edges and the permittivity, and pydefect 0.10.1 for the correction"}, "notes": ["Charges from +4 to 0 were calculated, in a supercell of 48 atoms whose images lie 10.9 Å apart. There, at one mean-value k-point, away from Γ, VASP relaxed 18 defect structures with PBEsol, and then, with r²SCAN+rVV10, the best at each charge that the defect held. A relaxation stops, often at its first step in the second functional, once it is predicted to gain under 4 meV more in the first or 8 meV in the second, and that gain is counted. One that runs out of steps may have up to 50 meV left. The size correction (after Kumagai and Oba) uses a static permittivity of 7.4 to 8.5 by axis.", "The remaining notes are on the crystal's structure and ground state.", "The gap in r²SCAN+rVV10 is typically 20 to 30% too narrow, by our tests."], "caution": "Some of these results are doubtful; see the notes after them.", "values": {"host_band_gap_eV": 1.79, "stable_charges": [2, 1, 0], "further_charges_may_be_stable": true, "transition_levels": [{"charges": "+2/+1", "above_valence_band_eV": 0.79, "below_conduction_band_eV": 1.01}, {"charges": "+1/0", "above_valence_band_eV": 0.99, "below_conduction_band_eV": 0.8}], "formation_energy_with_fermi_level_at_valence_band_top_eV": {"+2": -0.19, "+1": 0.6, "0": 1.59}, "formation_energy_with_fermi_level_in_mid_gap_eV": 1.49, "growth_for_these_energies": {"favours_the_defect": "most", "chemical_potentials_from_elements_at_0_K_eV": {"As": -0.39, "Li": -2.17}, "in_equilibrium_with": ["solid K₂LiAs₃Se₆ (structure by analogy)", "solid LiAsSe₂ from the Materials Project"]}, "opposite_growth": {"chemical_potentials_from_elements_at_0_K_eV": {"As": -0.53, "Li": -2.13}, "in_equilibrium_with": ["solid Li₂Se from the Materials Project", "solid K₂Se₅ from Alexandria"], "adds_to_formation_energy_eV": 0.17}, "unpaired_electrons": {"+2": 0, "+1": 1, "0": 0}, "capture_of_a_carrier": {"charge_before": 0, "captures": "hole", "zero_phonon_line_eV": 1.0, "relaxation_energy_eV": 0.43, "mean_phonon_energy_meV": 19, "huang_rhys_factor": 22.9, "classical_barrier_to_nonradiative_capture_eV": 0.18, "emission_peak_if_radiative_eV": 0.56, "emission_width_at_300_K_eV": 0.36}}, "structure": {"cell": {"a": 6.912, "c": 8.443}, "sites": [["K", "2a", 0, 0, 0], ["Li", "4d", 0, 0.5, 0.25], ["As", "2b", 0, 0, 0.5], ["Se", "8i", 0.1954, 0.1954, 0.343]], "relaxed_in": "r²SCAN+rVV10", "starting_structure": "a calculated one from the Alexandria database"}, "ground_state": {"method": "r²SCAN+rVV10", "program": "our DFT code", "energy_above_hull_meV_per_atom": 0, "magnetic_order": "none"}, "notes_on_the_results": {"notes": ["Aligned by the mean electrostatic potential, HSE06's valence-band top lies 0.33 eV below r²SCAN+rVV10's, and its conduction-band bottom 0.31 eV above r²SCAN+rVV10's, whose gap is 1.16 eV with the supercell's settings. Unless it is said below, a deep level stays put while those edges move, so its depth changes by that edge's shift.", "At a charge of +2, it has 4 Se at 2.50 to 2.69 Å, where Li had 4 Se at 2.62 Å, and lies 0.6 Å off the site. At a charge of +1, with one unpaired electron and 55% of the atoms' spin on one As, it has 3 Se at 2.47 to 2.75 Å, where Li had 4 Se at 2.62 Å (of which 1 Se is now 3.03 Å away), and lies 0.5 Å off the site. At a charge of 0, it has 2 Se at 2.33 to 2.55 Å, where Li had 4 Se at 2.62 Å (of which 2 Se are now 2.88 to 3.18 Å away), and lies 0.5 Å off the site.", "At a charge of 0 the defect can capture a hole from the valence-band top, which frees 1.00 eV. The atoms then move, by 5.0 amu^½ Å in mass-weighted distance, and give 0.43 eV to phonons, so the emission peaks at 0.56 eV. Of that relaxation, 0.10 eV is the correction for the cell's size, mostly for the ions' polarisation beyond it. The motion and its forces are only those within the cell. By the forces that set off that motion, the phonons' mean energy is 19 meV, and so the Huang–Rhys factor is 23. That makes the band 0.21 eV wide at half its height in the cold, and 0.36 eV at 300 K. The two states' parabolas cross 0.18 eV up, which is the classical barrier to capture without light. Any error in HSE06's gap passes into these energies. Stiff modes rule the phonons' mean energy, so the Huang–Rhys factor is a lower bound. In our tests in GaN, this method's emission peaks were 0.15 to 0.9 eV too low.", "No run was made at a negative charge, since the search stops where PBEsol shows no level of the defect's own for more electrons, so such a state isn't ruled out.", "With the Fermi level less than 0.09 eV above the valence-band top its energy is below zero, so it would form until it had pushed the Fermi level back.", "The charge +1 is stable by only 0.10 eV, which is within this method's error, so it may not be stable at all. Only the nearest neighbours are listed, so longer bonds may be left out."], "on_the_method": {"known_error": "This sort of defect wasn't checked systematically, but donors' levels deeper than 0.1 eV were 0.4 eV from measured ones on average, and anion vacancies' 0.6 eV; formation energies were 0.5 eV off for Schottky and Frenkel pairs, nearly all in halides, and a like calculation of neutral oxygen vacancies was 0.8 eV off."}}, "run_times": {"this_property": ["Our DFT code, r²SCAN single point, 2 runs (8 atoms): 10 s (75 k-points) and 16 s (192 k-points) on 4 vCPUs (Intel Xeon).", "Our DFT code, r²SCAN single point with band energies, 3 runs (8 atoms): from 10 s (75 k-points, bands at 10 k-points) to 20 s (75 k-points, bands at 59 k-points) on 4 vCPUs (Intel Xeon), summing to 47 s.", "Our DFT code, HSE06 single point with band energies (8 atoms, 5×5×5 k-mesh, bands at 1 k-point): 72 s on 16 vCPUs (Intel Xeon).", "Our DFT code, r²SCAN DFPT Γ-point phonons, permittivity and Born charges with their ground state (8 atoms, 5×5×5 k-mesh, further k-points of its own for the field's response): 17 s on 16 vCPUs (AMD EPYC).", "pydefect, finite-size charge corrections, 17 runs: 1 to 3 s each on 4 vCPUs, summing to 34 s.", "Its runs, timed or not, include those on the perfect crystal, and any on an element, but not those behind its hull of competing phases."]}}